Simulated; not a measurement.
{"title": "SiH₃CH₃(g) → SiH₃* + CH₃*, at an adatom and the nearest rest atom (bare Si and bare Si) on Si(111)-2×2 with adatoms", "sort": "dissociative adsorption", "process": "epitaxy on Si from the vapour, or its doping, pretreatment or contamination", "equation": "SiH₃CH₃(g) → SiH₃* + CH₃*", "surface": "Si(111)-2×2 with adatoms: one adatom over a second-layer atom (the T4 site) and one rest atom in each 2×2 unit, as a model of the clean face's larger reconstruction. It is clean. The site is an adatom and the nearest rest atom (Si and Si), which are bare. In the equation, * marks a group on the surface.", "molecules": ["methylsilane"], "series": [{"series": "dissociative adsorption, as the reaction changes (crystal: Si; face: (111)-2×2 with adatoms; cover of the other sites: none; at an adatom and the nearest rest atom (bare Si and bare Si))", "what_changes": "the reaction", "here": "SiH₃CH₃(g) → SiH₃* + CH₃*"}, {"series": "dissociative adsorption, as the crystal changes (reaction: SiH₃CH₃(g) → SiH₃* + CH₃*; face: (111)-2×2 with adatoms; cover of the other sites: none; site: an adatom and the nearest rest atom)", "what_changes": "the crystal", "here": "Si, at an adatom and the nearest rest atom (bare Si and bare Si)"}], "method": {"slab": "The slab has 8 atomic layers, and was built at the bulk's r²SCAN+rVV10 lattice constants. Its lowest two layers are held, as is the underside's ending of H. The top's reconstruction and cover were chosen, and weren't tested against others. For this record DFT relaxed all but the 36 held atoms of the slab's 111 (Si₉₉H₁₂), in a periodic cell of 13.31 by 13.31 Å at 60° (1.54 nm²) that is 30 Å high. Any DFT that went into making the slab beforehand, as for its lattice constants, was done in our DFT code, another plane-wave PAW code.", "dft": "Plane-wave PAW DFT in VASP 6.6.1, with a cutoff of 500 eV, a 2×2 mesh of k-points shifted from Γ by 0.5 and 0.5 of a step, Gaussian smearing of 0.02 eV and a dipole correction. Each gas is one molecule in a box, at the same cutoff. The PAW datasets are VASP's C_GW_new, H_GW and Si, whose projectors are applied in real space on slabs. Structures were converged on r²SCAN+rVV10's own forces, to 0.03 eV/Å unless a doubt says otherwise, by our optimiser, in which a learned potential only chooses the next point. Each energy is then a single point from a fresh start, with its total moment held at a whole number. Where a closed shell on a slab had orbitals that polarise easily, or a narrow gap, a start with opposed moments was tried too, and a triplet if that won, if the gap was narrow or, in r²SCAN+rVV10, if one atom had filled and empty levels close together. A molecule with a small gap was tried at other total moments. Other methods began from r²SCAN+rVV10's moments, and on a slab kept an open shell's total. The lowest state is given, and that search can miss a lower one. The values in HSE06-D3(BJ), rev-vdW-DF2 and RPBE are such single points on r²SCAN+rVV10's structures, and not those methods' own minima or saddles. RPBE has no dispersion term, so can put a state that dispersion binds, as it does a large adsorbed molecule, far too high. Short launches in RPBE start each run, seed its spins, and print the charges of r²SCAN+rVV10's orbitals, which they then hold still. Their energies and forces, of which VASP can warn, aren't used.", "search": "Paths were searched with the potential PET-MAD (PET-MAD-S 1.6, learned from r²SCAN without spin), with D3(BJ) added. From 4 choices of reacting atoms it relaxed 104 poses with the bonds half made, tried to climb from 15 of them to saddles, and drove the bonds from 10 other starts, and found 8 paths, repeats included. The choices were of these sorts: SiH₃ goes to the Si adatom and CH₃ to the Si rest atom; SiH₃ goes to the Si rest atom and CH₃ to the Si adatom. 5 of the lowest paths were then tried in DFT. The record gives one that runs downhill from the gas if there is one, and otherwise the lowest, preferring those without side reactions. Each saddle has a negative curvature in DFT, and was followed down on both sides. A lower path, or another reaction altogether, may exist. Any barrier between the gas and the path's start wasn't searched for in DFT.", "zero_point_terms": "They are harmonic, from the vibrations of 17 atoms at and around the reacting bonds, with all the others held. Each is for r²SCAN+rVV10's own states, and needn't suit a method whose value is between others. DFT's are from central differences of 0.03 Å, which soften the turning of an X–H, so that a free H₂'s or HF's reads up to about 200i cm⁻¹. "}, "known_errors": ["This sort of step missed our check against measurements. Against 3 measured activation energies of hydrides' and HCl's sticking on Si(001) and Ge(001), with zero-point terms added and the lowest of our mechanisms for each, r²SCAN+rVV10 was off by 0.33 eV on average (98% of their mean size), and too low in each. On the same structures the error was 0.26 eV (77%) in HSE06-D3(BJ), 0.21 eV (62%) in rev-vdW-DF2, 0.19 eV (57%) in RPBE. An apparent activation energy of sticking is only a rough measure of the saddle's energy from the gas. These checks, and any counts of repeated searches, are from calculations in our DFT code, another code. On our DFT code's structures for 81 cases, VASP's barriers and energies differed from that code's by a mean 0.016 eV in r²SCAN+rVV10 (1.4% of their mean size), by 0.009 eV or less in HSE06-D3(BJ) and RPBE (under 1%), and by 0.031 eV in rev-vdW-DF2 (3%). In the 38 quickest of 64 cases that were repeated whole, r²SCAN+rVV10's values differed by a median 0.013 eV (1%). But three of those searches ended with another path or site, and had values up to fourfold, or 1.5 eV, apart.", "In 94 random steps of this kind, a second search with two to four times the tries found a path more than 0.1 eV lower, or one with no barrier, in 6, where barriers averaged 1.0 eV. Six slower ones hadn't ended, and neither search can find a mechanism that wasn't among its routes.", "In our DFT code, a finer k-mesh moved barriers and reaction energies by under 0.01 eV on average (under 1%), and by 0.17 eV at most.", "Energies are electronic ones, extrapolated to no smearing, with no zero-point, thermal or entropy terms and no spin–orbit coupling. They hold for this slab and coverage, and the slab's size wasn't varied for this case."], "reacting_bonds": {"site_and_mechanism": "SiH₃ goes to the Si rest atom and CH₃ to the Si adatom", "bonds_to_form": ["Si112–Si3", "C113–Si110"], "bonds_to_break": ["Si112–C113"]}, "outcome": "One saddle was found on the path.", "values": [{"quantity": "barrier", "definition": "The energy of the saddle less that of the path's start.", "eV": {"r²SCAN+rVV10": 1.17, "HSE06-D3(BJ)": 1.12, "rev-vdW-DF2": 1.16, "RPBE": 1.28}, "agreement": "The slab's 3 methods with dispersion span 0.05 eV, or 4% of r²SCAN+rVV10's value.", "zero_point_term_to_add_eV": {"r²SCAN+rVV10": -0.02}}, {"quantity": "saddle's energy from the gas", "definition": "The energy of the saddle less that of the reactants apart. It's negative where the saddle lies below the gas's level.", "eV": {"r²SCAN+rVV10": 0.83, "HSE06-D3(BJ)": 0.66, "rev-vdW-DF2": 0.78, "RPBE": 1.41}, "agreement": "The slab's 3 methods with dispersion agree on the sign, and span 0.17 eV, or 20% of r²SCAN+rVV10's value. RPBE, without dispersion, has the same sign as r²SCAN+rVV10.", "zero_point_term_to_add_eV": {"r²SCAN+rVV10": -0.01}}, {"quantity": "reverse barrier", "definition": "The energy of the saddle less that of the path's end.", "eV": {"r²SCAN+rVV10": 2.86, "HSE06-D3(BJ)": 2.92, "rev-vdW-DF2": 2.63, "RPBE": 2.79}, "agreement": "The slab's 3 methods with dispersion span 0.29 eV, or 10% of r²SCAN+rVV10's value.", "zero_point_term_to_add_eV": {"r²SCAN+rVV10": -0.04}}, {"quantity": "largest rise", "definition": "Each method's own largest rise from one state to a later one, between the reactants and the products, among the states that it calculated. In r²SCAN+rVV10 it's from the path's start to the saddle.", "eV": {"r²SCAN+rVV10": 1.17, "HSE06-D3(BJ)": 1.12, "rev-vdW-DF2": 1.16, "RPBE": 1.41}, "agreement": "The slab's 3 methods with dispersion span 0.05 eV, or 4% of r²SCAN+rVV10's value.", "zero_point_term_to_add_eV": {"r²SCAN+rVV10": -0.02}}, {"quantity": "adsorption energy", "definition": "The energy of the path's start less that of the reactants apart. It's negative where the gas binds, before it reacts. Only places near the reacting sites were searched.", "eV": {"r²SCAN+rVV10": -0.34, "HSE06-D3(BJ)": -0.46, "rev-vdW-DF2": -0.38, "RPBE": 0.13}, "agreement": "The slab's 3 methods with dispersion agree on the sign, and span 0.12 eV, or 35% of r²SCAN+rVV10's value. RPBE, without dispersion, has the opposite sign to r²SCAN+rVV10.", "zero_point_term_to_add_eV": {"r²SCAN+rVV10": 0.01}}, {"quantity": "reaction energy", "definition": "The energy of the path's end less that of the reactants apart. It's negative where the step releases energy. The product is the minimum in which this path ends, and may not be the lowest.", "eV": {"r²SCAN+rVV10": -2.03, "HSE06-D3(BJ)": -2.26, "rev-vdW-DF2": -1.85, "RPBE": -1.38}, "agreement": "The slab's 3 methods with dispersion agree on the sign, and span 0.41 eV, or 20% of r²SCAN+rVV10's value. RPBE, without dispersion, has the same sign as r²SCAN+rVV10.", "zero_point_term_to_add_eV": {"r²SCAN+rVV10": 0.03}}], "rate_constants": {"about": "log₁₀ of rates in s⁻¹ over one saddle at one site, by harmonic transition-state theory. Each takes its method's energies, and r²SCAN+rVV10's quantum vibrations of the atoms that the zero-point terms cover, with those under 50 cm⁻¹ raised to that. The spread is that of the methods with dispersion. It isn't the whole error, since tunnelling, other paths, anharmonic motion and the other atoms' entropy are left out. None is given where a barrier is too low for the theory, or from a molecule that the method binds by under 3kT. They haven't been checked against measurements, and aren't rates of growth or etching.", "tables": [{"of": "From the gas over the saddle. It's for a free site and an ideal gas at 1 Torr, and holds while adsorbed molecules mostly desorb again. None is given where they would mostly fill the site.", "rates": [{"celsius": 400, "log10_per_second": {"r²SCAN+rVV10": -5.1, "HSE06-D3(BJ)": -3.8, "rev-vdW-DF2": -4.7, "RPBE": -9.4}, "spread_in_decades": 1.3}, {"celsius": 600, "log10_per_second": {"r²SCAN+rVV10": -3.5, "HSE06-D3(BJ)": -2.5, "rev-vdW-DF2": -3.3, "RPBE": -6.9}, "spread_in_decades": 1.0}, {"celsius": 800, "log10_per_second": {"r²SCAN+rVV10": -2.5, "HSE06-D3(BJ)": -1.7, "rev-vdW-DF2": -2.3, "RPBE": -5.2}, "spread_in_decades": 0.8}, {"celsius": 1000, "log10_per_second": {"r²SCAN+rVV10": -1.8, "HSE06-D3(BJ)": -1.1, "rev-vdW-DF2": -1.6, "RPBE": -4.1}, "spread_in_decades": 0.7}]}, {"of": "From the path's start over the saddle. The molecule can desorb instead, so this doesn't rank gases by how readily they react.", "rates": [{"celsius": 400, "log10_per_second": {"r²SCAN+rVV10": 1.9, "HSE06-D3(BJ)": 2.2, "rev-vdW-DF2": 1.9, "RPBE": null}, "spread_in_decades": 0.3}, {"celsius": 600, "log10_per_second": {"r²SCAN+rVV10": 3.8, "HSE06-D3(BJ)": 4.1, "rev-vdW-DF2": 3.9, "RPBE": null}, "spread_in_decades": 0.3}, {"celsius": 800, "log10_per_second": {"r²SCAN+rVV10": 5.1, "HSE06-D3(BJ)": 5.3, "rev-vdW-DF2": 5.1, "RPBE": null}, "spread_in_decades": 0.2}, {"celsius": 1000, "log10_per_second": {"r²SCAN+rVV10": 5.9, "HSE06-D3(BJ)": 6.1, "rev-vdW-DF2": 5.9, "RPBE": null}, "spread_in_decades": 0.2}]}, {"of": "Backwards from the path's end over the saddle.", "rates": [{"celsius": 400, "log10_per_second": {"r²SCAN+rVV10": -9.5, "HSE06-D3(BJ)": -9.9, "rev-vdW-DF2": -7.7, "RPBE": -8.9}, "spread_in_decades": 2.2}, {"celsius": 600, "log10_per_second": {"r²SCAN+rVV10": -4.6, "HSE06-D3(BJ)": -5.0, "rev-vdW-DF2": -3.3, "RPBE": -4.2}, "spread_in_decades": 1.7}, {"celsius": 800, "log10_per_second": {"r²SCAN+rVV10": -1.6, "HSE06-D3(BJ)": -1.8, "rev-vdW-DF2": -0.5, "RPBE": -1.2}, "spread_in_decades": 1.3}, {"celsius": 1000, "log10_per_second": {"r²SCAN+rVV10": 0.5, "HSE06-D3(BJ)": 0.3, "rev-vdW-DF2": 1.4, "RPBE": 0.8}, "spread_in_decades": 1.1}]}]}, "notes": ["HSE06-D3(BJ)'s exact exchange is on VASP's coarser grid (PRECFOCK = Fast). "], "states": {"about": "All of these are r²SCAN+rVV10's, unless a key names another method. An atom's number is its place in the cell, and a bonded neighbour is any atom within about 1.3 times the sum of the covalent radii, which at a saddle can be a mere contact. Energies count from the surface before the step, with any arriving gas far away. An imaginary wavenumber is from DFT's curvature along a direction that the optimiser's model gave, so its size is roughly a lower limit. Stiff vibrations are the harmonic ones above 1300 cm⁻¹, of the atoms around the reacting bonds alone. A slab's gap and edges are those of the whole thin slab at its k-points, surface states and underside included, so they aren't the material's own. Those points omit Γ, so they can overstate even the slab's gap, and serve only to compare states. Where a molecule has no bound empty level, its LUMO is a state of its box. The dipole is the whole cell's, and is positive where its positive end is on top. Bader's charges are left out where their basins were doubtful, and on a slab with covalent bonds between like atoms, where their signs can mislead. Hirshfeld's are on another scale, and are usually several times smaller. ", "in_order": [{"state": "the surface before the step", "is": "a minimum", "bonded_neighbours_Å": {"Si3": "Si17 2.35, Si15 2.35, Si14 2.35", "Si110": "Si16 2.40, Si2 2.47, Si4 2.47, Si6 2.47"}, "hirshfeld_charges_e": {"Si3": -0.12, "Si110": 0.06}, "gap_eV": {"r²SCAN+rVV10": 0.78, "HSE06-D3(BJ)": 1.11}, "band_edges_from_the_vacuum_eV": {"r²SCAN+rVV10": {"highest_filled": -5.12, "lowest_empty": -4.34}, "HSE06-D3(BJ)": {"highest_filled": -5.26, "lowest_empty": -4.16}}, "dipole_e_Å": -0.23}, {"state": "the arriving gas", "is": "a molecule of SiCH₆", "lengths_Å": {"Si112–C113": 1.87}, "stiff_vibrations_per_cm": [1450, 1452, 2215, 2216, 2217, 3029, 3113, 3115], "bonded_neighbours_Å": {"Si112": "H119 1.48, H118 1.48, H117 1.48, C113 1.87", "C113": "H115 1.09, H114 1.09, H116 1.09, Si112 1.87"}, "hirshfeld_charges_e": {"Si112": 0.32, "C113": -0.2}, "homo_lumo_gap_eV": {"r²SCAN+rVV10": 8.02, "HSE06-D3(BJ)": 8.32}}, {"state": "the path's start", "is": "a minimum", "energy_eV": -0.34, "lengths_Å": {"Si112–Si3": 4.98, "C113–Si110": 4.55, "Si112–C113": 1.86}, "stiff_vibrations_per_cm": [1440, 1441, 2162, 2204, 2209, 3017, 3098, 3109], "bonded_neighbours_Å": {"Si3": "Si15 2.35, Si17 2.35, Si14 2.36", "Si110": "Si16 2.40, Si6 2.47, Si2 2.47, Si4 2.47", "Si112": "H118 1.49, H117 1.49, H119 1.49, C113 1.86", "C113": "H114 1.09, H116 1.09, H115 1.09, Si112 1.86"}, "hirshfeld_charges_e": {"Si3": -0.11, "Si110": 0.07, "Si112": 0.29, "C113": -0.21}, "gap_eV": {"r²SCAN+rVV10": 0.77, "HSE06-D3(BJ)": 1.09}, "dipole_e_Å": -0.16}, {"state": "the saddle", "is": "a saddle", "energy_eV": 0.83, "lengths_Å": {"Si112–Si3": 2.74, "C113–Si110": 2.34, "Si112–C113": 2.12}, "angles_deg": {"C113–Si112–Si3": 149, "Si112–C113–Si110": 85}, "imaginary_wavenumber_per_cm": 377, "stiff_vibrations_per_cm": [1416, 1422, 2061, 2133, 2198, 2921, 3015, 3085], "bonded_neighbours_Å": {"Si3": "Si17 2.35, Si14 2.35, Si15 2.36, Si112 2.74", "Si110": "C113 2.34, Si2 2.44, Si6 2.44, Si16 2.51, Si4 2.53", "Si112": "H118 1.48, H117 1.49, H119 1.49, C113 2.12, Si3 2.74", "C113": "H116 1.10, H115 1.10, H114 1.11, Si112 2.12, Si110 2.34"}, "hirshfeld_charges_e": {"Si3": -0.06, "Si110": 0.12, "Si112": 0.22, "C113": -0.19}, "gap_eV": {"r²SCAN+rVV10": 0.76, "HSE06-D3(BJ)": 1.08}, "dipole_e_Å": 0.1}, {"state": "the path's end", "is": "a minimum", "energy_eV": -2.03, "lengths_Å": {"Si112–Si3": 2.35, "C113–Si110": 1.87, "Si112–C113": 4.57}, "stiff_vibrations_per_cm": [1429, 1431, 2182, 2195, 2199, 3018, 3106, 3112], "bonded_neighbours_Å": {"Si3": "Si15 2.34, Si17 2.34, Si14 2.34, Si112 2.35", "Si110": "C113 1.87, Si2 2.46, Si6 2.46, Si4 2.46, Si16 2.68", "Si112": "H118 1.49, H119 1.49, H117 1.49, Si3 2.35", "C113": "H116 1.09, H115 1.09, H114 1.09, Si110 1.87"}, "hirshfeld_charges_e": {"Si3": -0.01, "Si110": 0.16, "Si112": 0.19, "C113": -0.2}, "gap_eV": {"r²SCAN+rVV10": 0.7, "HSE06-D3(BJ)": 1.01}, "dipole_e_Å": 0.04}]}, "structures": {"about": "Positions in Å of the reacting groups and the atoms that hold them, with the vacuum along +z. The slab is periodic in its plane, so two bonded atoms may be printed a cell apart. The minima and saddles are r²SCAN+rVV10's.", "the path's start": "Si2 8.93 0.10 17.56; Si3 5.55 1.92 18.17; Si4 12.10 1.92 17.57; Si6 8.93 3.75 17.56; Si14 6.59 0.13 17.05; Si15 3.48 1.93 17.05; Si16 9.99 1.93 16.44; Si17 6.58 3.72 17.05; Si110 9.98 1.93 18.85; Si112 7.83 5.35 20.97; C113 9.60 5.60 21.51; H114 9.78 5.13 22.48; H115 10.30 5.17 20.78; H116 9.83 6.66 21.60; H117 7.47 3.91 20.87; H118 6.89 6.01 21.91; H119 7.62 5.96 19.62", "the saddle": "Si2 8.94 0.12 17.56; Si3 5.60 1.92 18.01; Si4 12.03 1.92 17.64; Si6 8.94 3.73 17.56; Si14 6.62 0.08 16.98; Si15 3.43 1.93 17.08; Si16 10.00 1.93 16.41; Si17 6.62 3.77 16.98; Si110 9.84 1.92 18.92; Si112 7.15 1.92 20.27; C113 9.08 1.92 21.14; H114 8.47 1.91 22.06; H115 9.69 1.02 21.26; H116 9.69 2.82 21.27; H117 7.34 0.52 19.81; H118 6.23 1.92 21.44; H119 7.35 3.33 19.82", "the path's end": "Si2 9.01 0.18 17.65; Si3 5.55 1.92 17.76; Si4 11.99 1.92 17.65; Si6 9.01 3.67 17.65; Si14 6.69 0.02 17.02; Si15 3.34 1.92 16.99; Si16 9.99 1.92 16.39; Si17 6.69 3.82 17.02; Si110 9.99 1.92 19.07; Si112 5.48 1.95 20.10; C113 9.97 1.92 20.95; H114 8.94 1.92 21.32; H115 10.48 1.03 21.33; H116 10.47 2.81 21.33; H117 6.16 0.76 20.66; H118 4.07 1.95 20.57; H119 6.15 3.17 20.63"}, "run_times": ["relaxations with the learned potential PET-MAD and D3(BJ) (111 atoms): 51 s on 8 vCPUs (AMD EPYC).", "search for the step's paths with the learned potential PET-MAD and D3(BJ) (119 atoms): 2,999 s on 16 vCPUs (AMD EPYC).", "r²SCAN+rVV10 relaxation in VASP, with the learned potential PET-MAD choosing the steps, 4 runs (111 to 119 atoms): 2,149 to 3,026 s each on 32 vCPUs (AMD EPYC, Intel Xeon).", "r²SCAN+rVV10 single point in VASP, after a rough start in RPBE, 7 runs (111 to 119 atoms): 579 to 1,477 s each on 32 vCPUs (AMD EPYC, Intel Xeon).", "r²SCAN+rVV10 relaxation of a molecule in VASP, with the learned potential PET-MAD choosing the steps (8 atoms): 317 s on 8 vCPUs (Intel Xeon).", "r²SCAN+rVV10 single point of a molecule in VASP, after a rough start in RPBE (8 atoms): 99 s on 8 vCPUs (Intel Xeon).", "r²SCAN+rVV10 search for saddles and their ends in VASP, with the learned potential PET-MAD choosing the steps (119 atoms): 14,548 s on 32 vCPUs (Intel Xeon).", "rev-vdW-DF2 single point of a molecule in VASP, after a rough start in RPBE (8 atoms): 53 s on 8 vCPUs (AMD EPYC).", "RPBE single point of a molecule in VASP, after a rough start in RPBE (8 atoms): 28 s on 8 vCPUs (AMD EPYC).", "HSE06-D3(BJ) single point of a molecule in VASP, after a rough start in RPBE (8 atoms): 37 s on 8 vCPUs (AMD EPYC).", "rev-vdW-DF2 single point in VASP, after a rough start in RPBE, 4 runs (111 to 119 atoms): 363 to 504 s each on 32 vCPUs (AMD EPYC, Intel Xeon).", "RPBE single point in VASP, after a rough start in RPBE, 4 runs (111 to 119 atoms): 174 to 246 s each on 32 vCPUs (AMD EPYC, Intel Xeon).", "HSE06-D3(BJ) single point in VASP, after a rough start in RPBE, 4 runs (111 to 119 atoms): 1,497 to 2,553 s each on 32 vCPUs (AMD EPYC, Intel Xeon).", "r²SCAN+rVV10 force constants by finite differences in VASP, 4 runs (111 to 119 atoms): 13,526 to 30,594 s each on 32 vCPUs (AMD EPYC, Intel Xeon).", "r²SCAN+rVV10 force constants by finite differences in VASP (8 atoms): 1,702 s on 8 vCPUs (AMD EPYC)."]}